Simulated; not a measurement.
{"formula": "SnTaO3", "space_group": "C2", "property": "a calculation that gave no result", "of": {"calculation": "the vibrations' shifts with pressure"}, "method": {"name": "the vibrations' shifts with pressure, for the crystal as relaxed in r²SCAN", "program": "dft"}, "caution": "The crystal's structure or ground state is in some doubt; see the notes after the results.", "structure": {"cell": {"a": 5.303, "b": 9.185, "c": 7.049, "beta": 103.35}, "sites": [["Sn", "2a", 0, 0, 0], ["Sn", "2a", 0, 0.3326, 0], ["Ta", "2b", 0, 0.1632, 0.5], ["Ta", "2b", 0, 0.5016, 0.5], ["O", "4c", 0.0486, 0.3298, 0.3336], ["O", "4c", 0.1436, 0.0267, 0.3299], ["O", "4c", 0.1517, 0.6284, 0.3395]], "relaxed_in": "r²SCAN", "starting_structure": "a calculated one from the Alexandria database"}, "ground_state": {"method": "r²SCAN", "program": "dft", "energy_above_hull_meV_per_atom": 108, "magnetic_order": "none"}, "notes_on_the_results": {"notes": ["It stopped with an error.", "The remaining notes are on the crystal's structure and ground state.", "The ground state's bands, in r²SCAN, touch or overlap only slightly, and that functional can close a real gap."]}, "run_times": {"this_calculation": ["r²SCAN relaxation in a fixed cell, 7 runs (10 atoms, 640 k-points): from 32 s (3 steps) to 1.8 min (4 steps) on 16 vCPUs, summing to 7.7 min.", "The DFT code, check of an input that wasn't run, unfinished: 1 s on 16 vCPUs (Intel Xeon).", "Together these used 2.0 vCPU-hours."]}}